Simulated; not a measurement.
{"formula": "YAm2O6", "space_group": "Immm", "property": "electric field gradients and quadrupole couplings", "method": {"name": "r²SCAN", "program": "dft", "known_error": "In our tests on 74 crystals, none a known magnet or with a U, 83 quadrupole couplings lay typically 10% from the measured ones, but small ones can be far off, and in four salts with nearly degenerate d orbitals Fe's Mössbauer splittings were mostly 1.6 to 3 times too large."}, "notes": ["The gradients are for atoms at rest. Vzz is the tensor's principal value of largest size. A coupling is the size of eQVzz/h, for the isotope's tabulated quadrupole moment Q (Stone, IAEA, INDC(NDS)-0833, 2021). A site's number counts its element's sites in the structure's order.", "Spin–orbit coupling is left out, which can move the gradients at and beside Am. In our tests it moved some heavy elements' by next to nothing, and Bi's in Bi₂Se₃ by over half.", "The gradients are those of the magnetic state, whose order, uneven filling of the orbitals or slight distortion can give a site a gradient or an asymmetry that the structure's symmetry forbids. Where it makes a site's atoms differ, the largest is given. An NQR line leaves out the hyperfine field of that order, which would split it.", "The remaining notes are on the crystal's structure and ground state.", "Nearly all the compounds of Am from which the hull is built are copies of like elements' compounds, so a missing competing phase is likelier than usual.", "A partly filled 5f shell has several states in r²SCAN, and a calculation can end in one that is up to 0.1 eV per atom above the lowest, with another gap and another ranking of the magnetic orders. In our tests against measurement, r²SCAN bound trivalent americium too weakly, by about 0.8 eV for each Am atom, and tetravalent by 0.4. So it can make americium divalent where it really isn't.", "r²SCAN can give a metal moments that are too large, or that the real one lacks, and can choose the wrong order."], "caution": "Some of these results are doubtful; see the notes after them.", "values": {"sites": {"Y": {"Vzz_1e21_V_per_m2": -0.45, "asymmetry": 0.93}, "Am": {"Vzz_1e21_V_per_m2": null}, "O1": {"Vzz_1e21_V_per_m2": 3.23, "asymmetry": 0.95, "Vzz_axis": "along c", "isotope": "17O", "quadrupole_coupling_size_MHz": 2.0, "highest_NQR_line_MHz": 0.534}, "O2": {"Vzz_1e21_V_per_m2": -3.09, "asymmetry": 0.18, "Vzz_axis": "towards a neighbouring Y", "isotope": "17O", "quadrupole_coupling_size_MHz": 1.91, "highest_NQR_line_MHz": 0.571}}}, "structure": {"cell": {"a": 3.804, "b": 5.35, "c": 11.235}, "sites": [["Y", "2a", 0, 0, 0], ["Am", "4i", 0, 0, 0.3344], ["O", "4h", 0, 0.2425, 0.5], ["O", "8l", 0, 0.2536, 0.1706]], "relaxed_in": "r²SCAN", "starting_structure": "a guess, made by putting other elements into another crystal's structure, with its cell estimated from like compounds, by learned potentials and a fit to DFT's volumes"}, "ground_state": {"method": "r²SCAN", "program": "dft", "energy_above_hull_meV_per_atom": 0, "magnetic_order": "ferromagnetic"}, "notes_on_the_results": {"notes": ["In 10²¹ V/m², Vzz comes out as +4.79 (asymmetry 0.88) at Am. That isn't given as a value, since the f shell may be partly filled, and this calculation can't be relied on for which of its orbitals are filled.", "By Löwdin's projections, O1's p orbital along the axis of Vzz holds 1.55 electrons, and the two across it 1.64 each on average; O2's p orbital along the axis of Vzz holds 1.66 electrons, and the two across it 1.57 each on average. These counts move charge from anions to cations, so they compare only between sites with like neighbours, and to about 0.03 electron. In our tests an imbalance of under 0.2 electron followed the gradient poorly.", "At Y, a coarser mesh of k-points may change the gradient by up to a quarter, or by 0.04 × 10²¹ V/m² where it is small.", "Where the asymmetry is near 1, Vzz's sign and axis say little.", "The remaining notes are on the crystal's structure and ground state.", "The ground state's moments on americium are the spins alone, without the orbital moments that spin–orbit coupling brings. The real moments on americium, and their order, may be quite different, or they may vanish.", "r²SCAN puts the filled 5f levels of americium too high and the empty ones too low, which can close a gap, and then makes its magnetic order unreliable. Such salts are usually insulators, so the real crystal may well have a gap."]}, "run_times": {"this_property": ["r²SCAN single point with electric field gradients, 2 runs (9 atoms, spin-polarised): 52 s (1,536 k-points) and 2.5 min (3,645 k-points) on 16 vCPUs (Intel Xeon).", "r²SCAN single point (9 atoms, 960 k-points, spin-polarised): 43 s on 16 vCPUs (Intel Xeon).", "Together these used 66 vCPU-minutes."]}}